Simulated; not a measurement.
{"formula": "Y6WO12", "space_group": "R-3", "property": "lattice thermal conductivity", "of": {"temperature_K": 600}, "method": {"name": "the phonons' Boltzmann equation with three-phonon, four-phonon and isotope scattering, and wave-like tunnelling between branches, on forces from r²SCAN", "program": "The DFT code, phono3py 4.13 and FourPhonon 1.3, with our own scripts for the force constants", "known_error": "In our test of r²SCAN near 300 K on 7 crystals with such strongly damped phonons, it was typically a factor of 1.4 from the measured value, and mostly too low."}, "notes": ["The conductivity is a mean over directions, for the perfect lattice as it is at 0 K, whether or not that survives to this temperature.", "The force constants were fitted to the forces in 74 randomly displaced supercells, with Born charges found by perturbation theory with r²SCAN.", "The strongest bonds set the cubic forces' share, which says little of a loosely held atom.", "The carriers' medians are weighted by the heat that each mode carries, and that of the free path needn't be the product of the other two. These medians follow whichever modes still carry the heat, so more scattering can raise them.", "Branches are counted from the lowest at each wavevector.", "The phonons' mesh has 375 wavevectors, and a listed mode's share of the heat is that of all its equivalent wavevectors together. The modes nearest Γ also stand for the longer waves that the mesh misses, so their shares, and those of the lowest frequencies, depend on the mesh.", "Tunnelling between branches is in the conductivity, and is left out of the shares of the heat and of the medians. Tunnelling isn't calculated again for any figure in grains, with one isotope or without four-phonon scattering.", "The grains' walls are taken to scatter every phonon.", "Wavevectors q are in the reciprocal axes of the conventional cell.", "The values leave out spin–orbit coupling.", "The remaining notes are on the crystal's structure and ground state.", "In a wide-gap oxide of Ti, V, Nb, Ta, Mo or W, the gap in r²SCAN is typically 0 to 15% below the measured edge of absorption, by our tests."], "caution": "Some of these results are doubtful; see the notes after them.", "structure": {"cell": {"a": 9.762, "c": 9.323}, "sites": [["Y", "18f", 0.0419, 0.2546, 0.6439], ["W", "3a", 0, 0, 0], ["O", "18f", 0.0318, 0.2234, 0.4002], ["O", "18f", 0.0377, 0.1825, 0.8878]], "relaxed_in": "r²SCAN", "starting_structure": "a measured one from the Crystallography Open Database"}, "values": {"conductivity_W_per_m_K": 2.5, "conductivity_by_axis_W_per_m_K": {"a": 2.4, "b": 2.4, "c": 2.9}, "isotopically_pure_conductivity_W_per_m_K": 2.5, "conductivity_in_100_nm_grains_W_per_m_K": 2.1, "lattice_thermal_diffusivity_mm2_per_s": 0.89, "isochoric_heat_capacity_MJ_per_m3_K": 2.87, "heat_carriers": {"median_free_path_nm": 18, "median_speed_km_per_s": 3.2, "median_lifetime_ps": 4.6, "percent_of_heat_capacity_that_carries_half_the_heat": 0.41}, "frequency_below_which_heat_is_carried_cm-1": {"50%": 62, "90%": 208}, "percent_of_heat_by_frequency_cm-1": {"0 to 50": 39, "50 to 100": 38, "100 to 150": 9, "150 to 200": 3, "200 to 250": 2, "250 to 300": 1, "300 to 350": 1, "350 to 400": 1, "400 to 450": 1, "over 450": 4}, "percent_of_heat_by_branch": {"1": 21, "2": 34, "3": 23, "4": 2, "5": 1, "6": 1, "7 to 57": 18}, "modes_that_carry_the_most_heat": [{"branch": 2, "at": "q = (1/5, 0, 0)", "equivalent_wavevectors": 6, "frequency_cm-1": 29, "speed_km_per_s": 3.6, "lifetime_ps": 32, "percent_of_heat": 11.1}, {"branch": 3, "at": "q = (0, 1/5, 1/5)", "equivalent_wavevectors": 6, "frequency_cm-1": 70, "speed_km_per_s": 6.2, "lifetime_ps": 6.0, "percent_of_heat": 5.1}, {"branch": 3, "at": "q = (1/5, 0, 0)", "equivalent_wavevectors": 6, "frequency_cm-1": 50, "speed_km_per_s": 6.1, "lifetime_ps": 5.0, "percent_of_heat": 4.8}, {"branch": 3, "at": "q = (0, 0, 1/5)", "equivalent_wavevectors": 2, "frequency_cm-1": 48, "speed_km_per_s": 6.7, "lifetime_ps": 9.4, "percent_of_heat": 3.6}, {"branch": 3, "at": "q = (1/5, 0, 1/5)", "equivalent_wavevectors": 6, "frequency_cm-1": 67, "speed_km_per_s": 5.9, "lifetime_ps": 4.4, "percent_of_heat": 3.4}, {"branch": 1, "at": "q = (0, 0, 1/5)", "equivalent_wavevectors": 2, "frequency_cm-1": 26, "speed_km_per_s": 3.6, "lifetime_ps": 27, "percent_of_heat": 3.0}, {"branch": 2, "at": "q = (0, 0, 1/5)", "equivalent_wavevectors": 2, "frequency_cm-1": 26, "speed_km_per_s": 3.6, "lifetime_ps": 27, "percent_of_heat": 3.0}, {"branch": 1, "at": "q = (1/5, 0, 1/5)", "equivalent_wavevectors": 6, "frequency_cm-1": 38, "speed_km_per_s": 3.5, "lifetime_ps": 10, "percent_of_heat": 2.8}], "heat_capacity_weighted_anharmonic_linewidth_percent_of_frequency": 5.5, "cubic_forces_at_classical_thermal_displacements_percent_of_harmonic": 22, "four_phonon_percent_of_heat_carrying_phonons_scattering": 15, "tunnelling_percent_of_conductivity": 30}, "ground_state": {"method": "r²SCAN", "program": "dft", "energy_above_hull_meV_per_atom": 0, "magnetic_order": "none"}, "notes_on_the_results": {"notes": ["The conductivity would be 13% higher without four-phonon scattering, and unchanged in the relaxation-time approximation.", "Our own correction for the longest sound waves, which phono3py's mesh samples poorly, gives 13% of the conductivity.", "At 600 K its phonons are strongly damped. Heat then also shifts their frequencies, which is left out, and can change the value by a third or more.", "A separate calculation of its harmonic spectrum, by frozen waves, found no imaginary mode at its own wavevectors."]}, "run_times": {"this_property": ["Drawing of randomly displaced supercells: 2 s on 4 vCPUs (AMD EPYC).", "r²SCAN single point, 64 runs: from 13 s (76 atoms, 4 k-points) to 57 s (95 atoms, 2×2×2 k-mesh) on 16 vCPUs, summing to 28 min.", "r²SCAN single point, 14 runs (57 atoms, 4 k-points): 11 to 54 s each on 4 vCPUs, summing to 7.6 min.", "r²SCAN DFPT permittivity and Born charges with their ground state (19 atoms, 54 k-points, 96-point k-mesh for the field's response in a reduced basis): 2.9 min on 16 vCPUs (AMD EPYC).", "phono3py and FourPhonon, phonon Boltzmann transport with three-phonon scattering and randomly sampled four-phonon processes, after a fit of force constants to given forces (19 atoms, 375 three-phonon q-points): 1.7 min on 16 vCPUs (AMD EPYC).", "Together these used 9.1 vCPU-hours."]}}